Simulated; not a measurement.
{"formula": "CuCdAlTe3", "space_group": "Cm", "property": "point defect", "of": {"defect": "Cu vacancy"}, "method": {"name": "r²SCAN+rVV10 supercell at one k-point, searched from several starting structures in PBEsol, corrected for its size, and set against HSE06's band edges", "program": "VASP 6.6.1, with our DFT code for the band edges and the permittivity, and pydefect 0.10.1 for the correction", "known_error": "This sort of defect wasn't checked systematically, but donors' levels deeper than 0.1 eV were 0.4 eV from measured ones on average, and anion vacancies' 0.6 eV; formation energies were 0.5 eV off for Schottky and Frenkel pairs, nearly all in halides, and a like calculation of neutral oxygen vacancies was 0.8 eV off."}, "notes": ["Charges from +1 to −1 were calculated, in a supercell of 48 atoms whose images lie 10.7 Å apart. There, at one mean-value k-point, away from Γ, VASP relaxed six defect structures with PBEsol, and then, with r²SCAN+rVV10, the best at each charge that the defect held. A relaxation stops, often at its first step in the second functional, once it is predicted to gain under 4 meV more in the first or 8 meV in the second, and that gain is counted. One that runs out of steps may have up to 50 meV left. The size correction (after Kumagai and Oba) uses a static permittivity of 10.5 to 10.7 by axis.", "The remaining notes are on the crystal's structure and ground state.", "r²SCAN+rVV10 puts Cu's and Ag's filled d levels too high, so such a compound's gap is typically 0.6 to 1.1 eV too narrow, and can close."], "values": {"host_band_gap_eV": 1.51, "stable_charges": [0, -1], "transition_levels": [{"charges": "0/-1", "above_valence_band_eV": 0.04, "below_conduction_band_eV": 1.47, "kind": "shallow acceptor"}], "formation_energy_with_fermi_level_at_valence_band_top_eV": {"0": 0.53, "-1": 0.57}, "formation_energy_with_fermi_level_in_mid_gap_eV": -0.18, "growth_for_these_energies": {"favours_the_defect": "most", "chemical_potentials_from_elements_at_0_K_eV": {"Cu": -0.17}, "in_equilibrium_with": ["the phases into which the crystal would decompose, in its place", "elemental Te", "solid CdTe from the Materials Project", "solid CuAlTe₂ from the Materials Project", "solid CdAl₂Te₄ from the Materials Project"]}, "opposite_growth": {"chemical_potentials_from_elements_at_0_K_eV": {"Cu": 0.0}, "in_equilibrium_with": ["the phases into which the crystal would decompose, in its place", "elemental Cu"], "adds_to_formation_energy_eV": 0.17}}, "structure": {"cell": {"a": 14.451, "b": 4.342, "c": 6.21, "beta": 115.33}, "sites": [["Cu", "2a", 0, 0, 0], ["Cd", "2a", 0.3326, 0, 0.3168], ["Al", "2a", 0.6598, 0, 0.6341], ["Te", "2a", 0.1513, 0, 0.8802], ["Te", "2a", 0.5046, 0, 0.2199], ["Te", "2a", 0.8347, 0, 0.606]], "relaxed_in": "r²SCAN+rVV10", "starting_structure": "a calculated one, made by putting other elements into a structure from the Materials Project or the Crystallography Open Database and relaxing it with the learned potential PET-OMat"}, "ground_state": {"method": "r²SCAN+rVV10", "program": "our DFT code", "energy_above_hull_meV_per_atom": 16, "magnetic_order": "none"}, "repeats": [{"of": "the study of a defect", "report": ["With r²SCAN+rVV10, our DFT code recomputed the charge states that are stable or nearly so, on VASP's structures, with its own PAW files and elemental energies. The conditions of growth, the permittivity and HSE06's shift of the band edges weren't recomputed. Our DFT code's orbitals weren't examined, so VASP's runs decide which states count, and which of them move with a band edge. VASP's values are in brackets. Counting from the valence-band top, it has (0/−1) shallow, about 0.043 eV from the valence-band top by a hydrogen-like model (shallow, about 0.043 eV from the valence-band top by a hydrogen-like model). The defect's formation energy in mid-gap is −0.20 eV (−0.18 eV). A shallow level comes from our DFT code's own mass, but the search for a deeper state wasn't repeated.", "VASP finds no donor level, and the states that our DFT code repeated give none. A shallow level is a hydrogen-like estimate from our DFT code's own mass, and the search for a deeper state wasn't repeated."], "run_times": {"this_calculation": ["Our DFT code, r²SCAN+rVV10 single point, 2 runs (1 k-point): 28 s (47 atoms, charged cell) and 34 s (48 atoms) on 4 vCPUs (AMD EPYC).", "pydefect, finite-size charge corrections: 2 s on 4 vCPUs (Intel Xeon).", "Our DFT code, r²SCAN+rVV10 single point with band energies, 2 runs (6 atoms, 135 k-points): 15 s (bands at 4 k-points) and 19 s (bands at 26 k-points) on 4 vCPUs (AMD EPYC).", "Together these used 6.5 vCPU-minutes."]}}], "notes_on_the_results": {"notes": ["Aligned by the mean electrostatic potential, HSE06's valence-band top lies 0.43 eV below r²SCAN+rVV10's, and its conduction-band bottom 0.10 eV above r²SCAN+rVV10's, whose gap is 0.98 eV with the supercell's settings. These values leave out spin–orbit coupling, which narrows the ground state's gap by 0.10 eV. Unless it is said below, a deep level stays put while those edges move, so its depth changes by that edge's shift.", "The level (0/−1) is shallow: no deeper state of its hole was found by a search that began in PBEsol, and a hydrogen-like model with a calculated band mass of 0.36 free-electron masses binds it by roughly 0.043 eV.", "At a charge of −1, its 4 nearest Te (at first 2.55 to 2.59 Å away) move about 0.1 Å inwards.", "These energies put the crystal 16 meV per atom above its competing phases of other formulas, which is within the functional's error, so it is taken as level with them, which narrows the chemical potentials' range or fixes them.", "With the Fermi level less than 0.94 eV below the conduction-band bottom its energy is below zero, so it would form until it had pushed the Fermi level back."]}, "run_times": {"this_property": ["Our DFT code, r²SCAN single point, 2 runs (6 atoms): 11 s (48 k-points) and 22 s (243 k-points) on 4 vCPUs (AMD EPYC).", "Our DFT code, r²SCAN single point with band energies, 3 runs (6 atoms): from 10 s (48 k-points, bands at 5 k-points) to 23 s (48 k-points, bands at 110 k-points) on 4 vCPUs (AMD EPYC), summing to 46 s.", "Our DFT code, HSE06 single point with band energies (6 atoms, 72 k-points, bands at 1 k-point): 59 s on 16 vCPUs (AMD EPYC).", "Our DFT code, r²SCAN DFPT Γ-point phonons, permittivity and Born charges with their ground state (6 atoms, 135 k-points, further k-points of its own for the field's response): 52 s on 16 vCPUs (AMD EPYC).", "pydefect, finite-size charge corrections, 12 runs: 2 to 3 s each on 4 vCPUs, summing to 27 s.", "Its runs, timed or not, include those on the perfect crystal, and any on an element, but not those behind its hull of competing phases."]}}